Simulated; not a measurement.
{"film": "amorphous Ga–Zn oxide (Ga:Zn = 1:5)", "defect": "one H in an oxygen vacancy", "method": "Plane-wave PAW DFT in VASP 6.6.1, with the potentials In_d, Ga_d_GW, Zn, O and H, at 450 eV, in a periodic amorphous cell of about 72 metal atoms, made self-consistent at the one k-point (¼, ¼, ¼). Each run begins with a rough one in PBEsol, which in a charged cell gives a BRMIX warning, as it starts from neutral atoms. Every run is a single point at a structure that r²SCAN relaxed in our DFT code, in a cell that a learned potential had quenched. A defect's structure is a minimum from a search about one site. It needn't be the lowest there, nor its charge the stable one. The cell has one defect for about 100 O, and a uniform background cancels any charge. Its O are matched to the perfect film's by the least movement, which also names any vacant site, and a distance from the defect is from the nearest of that site and its H. r²SCAN and LAK are meta-GGAs, and HSE06 is a screened hybrid. A hyperfine coupling, as ESR or ENDOR sees it, is between the cell's one unpaired electron and a nucleus, with the atoms at rest, scalar relativity and no spin–orbit coupling. It has an isotropic (Fermi contact) part and a dipolar one, and its principal values include both. The core's polarisation is included for O, and left out for the metals. The nuclear g-factors are 5.586 for ¹H, −0.758 for ¹⁷O, 1.231 for ¹¹⁵In, 1.344 for ⁶⁹Ga and 0.350 for ⁶⁷Zn, from PySCF's table. An atom's spin is that within its own sphere, so the atoms' spins add up to less than one, and H's small sphere holds only about 37% of a neutral H atom's. The spread is the share of the atoms over which the spin lies, by the participation ratio of their spins' sizes. The pattern's standard deviation is that in field of all the ESR lines together, resolved splittings included, from the couplings of all the cell's In, Ga and H, taken as those isotopes, over all directions, at a g of 2 and in a much greater field. It isn't one line's width, and where one nucleus gives most of it, ESR may see separate lines. In, Ga and Zn count as bonded to O within 2.65, 2.35 and 2.5 Å, and to H within 2.45, 2.2 and 2.25, and H to O within 1.3. Sites with no such form, which can be most of them, give no value. Two sites that lead to one form count once, and a quantity is over those that have it in all its methods.", "film's_making": "The film is modelled by 7 cubic, periodic and stoichiometric cells of 150 atoms, with no surface and no hydrogen of their own. A learned potential cooled each from a melt, at 30 K/ps from 1,900 to 700 K, at no pressure. Most compositions were cooled more slowly, but those like this one then tend to crystallise. 1 more of this film's cells was dropped for beginning to crystallise. r²SCAN relaxed the cells to zero pressure, though a cube keeps a shear stress of about 1 GPa, and aged them: it put a vacancy (neutral, and +2) or a proton at each O, or a hydride beside each metal atom, relaxed, undid that and relaxed again, and kept any form that was over 0.04 eV lower with no O–O or metal–metal bond. A wider search can still find lower ones. A sputtered or ALD film isn't made so, and its structure may differ.", "known_errors": "Such a form is almost never the stable one, and many sites have none. Of about 2,100, 99% lay over the mean of the two neighbouring charges in HSE06, and a neutral H atom by 1.7 to 3.2 eV. In eight small radicals in r²SCAN, each element's largest principal values were on average within 3% of those of PySCF with all electrons. In another, whose spin lies in a p orbital of O, r²SCAN's isotropic part there was 50% too large, and HSE06's 4%. At a Zn with spin in its d shell, the core's term that is left out can exceed the isotropic coupling. In six defects' cells in r²SCAN, four k-points moved the largest isotropic coupling by at most 3%, though in three the gap closed, so a larger cell, which wasn't tried, might not hold the electron so. LAK's and HSE06's values are at r²SCAN's structure, and would differ at their own. No second code has repeated a film.", "lab_check": "Against the largest principal values at ten nuclei, of interstitial Zn in ZnSe, H in CaF₂, muonium in MgO and the radicals ZnH, GaO and InO, HSE06's median miss was 5%, with eight within 30%, which passes our bars of 15% and three quarters. r²SCAN's was 5%, and LAK's 6%. But the only Ga and In among them, in GaO and InO, were 46 and 68% too small in HSE06, 30 and 44% in r²SCAN, and 10 and 12% in LAK. We found no measured coupling of a vacancy, or in a film.", "summary_of": "Hyperfine couplings", "density_g/cm³": 5.27, "cells": 7, "the standard deviation of the whole ESR pattern at charge 0 (with one electron trapped on metals), in mT": {"values": 25, "how_many_of_those_are_of_a_form_that": {"is shallow in r²SCAN, and may ionise in a larger cell": 15, "lies over another that a wider search found at its site": 9, "relaxes to another structure in HSE06": 2}, "mean": {"r²SCAN": 39.8, "LAK": 41.9, "HSE06": 42.1}, "standard_deviation": {"r²SCAN": 42.1, "LAK": 45.4, "HSE06": 45.1}, "least": {"r²SCAN": 0.7, "LAK": 0.5, "HSE06": 0.4}, "most": {"r²SCAN": 134.6, "LAK": 144.9, "HSE06": 142.8}}, "¹H's isotropic coupling at an H that isn't a hydroxyl's at charge 0 (with one electron trapped on metals), in MHz": {"values": 25, "how_many_of_those_are_of_a_form_that": {"is shallow in r²SCAN, and may ionise in a larger cell": 15, "lies over another that a wider search found at its site": 9, "relaxes to another structure in HSE06": 2}, "mean": {"r²SCAN": 69, "LAK": 66, "HSE06": 63}, "standard_deviation": {"r²SCAN": 68, "LAK": 65, "HSE06": 65}, "least": {"r²SCAN": 4, "LAK": 3, "HSE06": 3}, "most": {"LAK": 206}, "mean_by_the_atom's_neighbours,_or_for_a_hydroxyl's_H_by_its_O's": {"GaZn (4 values)": {"r²SCAN": 97, "LAK": 93, "HSE06": 90}, "Zn2 (15 values)": {"r²SCAN": 70, "LAK": 67, "HSE06": 63}}}, "⁶⁷Zn's isotropic coupling at the metal with the most spin at charge 0 (with one electron trapped on metals), in MHz": {"values": 12, "how_many_of_those_are_of_a_form_that": {"is shallow in r²SCAN, and may ionise in a larger cell": 9, "lies over another that a wider search found at its site": 5}, "mean": {"r²SCAN": 398, "LAK": 409, "HSE06": 426}, "standard_deviation": {"r²SCAN": 93, "LAK": 96, "HSE06": 97}, "least": {"r²SCAN": 308, "LAK": 334, "HSE06": 350}, "most": {"r²SCAN": 640, "LAK": 656, "HSE06": 668}, "mean_by_the_atom's_neighbours,_or_for_a_hydroxyl's_H_by_its_O's": {"2 O (3 values)": {"r²SCAN": 526, "LAK": 541, "HSE06": 560}, "3 O (9 values)": {"r²SCAN": 355, "LAK": 364, "HSE06": 381}}}, "⁶⁹Ga's isotropic coupling at the metal with the most spin at charge 0 (with one electron trapped on metals), in MHz": {"values": 13, "how_many_of_those_are_of_a_form_that": {"is shallow in r²SCAN, and may ionise in a larger cell": 6, "lies over another that a wider search found at its site": 4, "relaxes to another structure in HSE06": 2}, "mean": {"r²SCAN": 1849, "LAK": 1959, "HSE06": 1972}, "standard_deviation": {"r²SCAN": 754, "LAK": 835, "HSE06": 799}, "most": {"r²SCAN": 3368, "LAK": 3625, "HSE06": 3572}}}